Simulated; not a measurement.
{"formula": "MgGeF6", "space_group": "R-3", "property": "lattice thermal conductivity", "of": {"temperature_K": 300}, "method": {"name": "the phonons' Boltzmann equation with three-phonon, four-phonon and isotope scattering, and wave-like tunnelling between branches, on forces from r²SCAN", "program": "The DFT code, phono3py 4.13 and FourPhonon 1.3, with our own scripts for the force constants", "known_error": "In our test of r²SCAN near 300 K on 44 crystals that are bonded in three dimensions, it lay typically 13% above single crystals' measured values and 50% above polycrystals', and one in ten was off by a factor of 2."}, "notes": ["The crystal is taken as perfectly ordered, and any mixing of its elements on one kind of site, as in a solid solution, would usually lower the conductivity, and greatly if their masses differ widely.", "The conductivity is a mean over directions, for the perfect lattice as it is at 0 K, whether or not that survives to this temperature.", "The force constants were fitted to the forces in 170 randomly displaced supercells, with Born charges found by perturbation theory with r²SCAN.", "The strongest bonds set the cubic forces' share, which says little of a loosely held atom.", "The carriers' medians are weighted by the heat that each mode carries, and that of the free path needn't be the product of the other two. These medians follow whichever modes still carry the heat, so more scattering can raise them.", "Branches are counted from the lowest at each wavevector.", "The phonons' mesh has 1,089 wavevectors, and a listed mode's share of the heat is that of all its equivalent wavevectors together. The modes nearest Γ also stand for the longer waves that the mesh misses, so their shares, and those of the lowest frequencies, depend on the mesh.", "Tunnelling between branches is in the conductivity, and is left out of the shares of the heat and of the medians.", "The grains' walls are taken to scatter every phonon. The values by axis within one grain have the bulk crystal's tunnelling.", "Wavevectors q are in the reciprocal axes of the conventional cell.", "The remaining notes are on the crystal's structure and ground state.", "The gap of a halide in r²SCAN is typically 25 to 35% too narrow, by our tests."], "values": {"conductivity_W_per_m_K": 8.0, "conductivity_by_axis_W_per_m_K": {"a": 7.1, "b": 7.1, "c": 9.6}, "isotopically_pure_conductivity_W_per_m_K": 8.0, "conductivity_in_100_nm_grains_W_per_m_K": 6.0, "conductivity_by_axis_within_one_100_nm_grain_W_per_m_K": {"a": 5.5, "b": 5.5, "c": 7.0}, "frequency_below_which_heat_is_carried_in_100_nm_grains_cm-1": {"50%": 83, "90%": 305}, "percent_of_heat_by_the_lowest_three_branches_in_100_nm_grains": 78, "lattice_thermal_diffusivity_mm2_per_s": 2.9, "isochoric_heat_capacity_MJ_per_m3_K": 2.74, "heat_carriers": {"median_free_path_nm": 28, "median_speed_km_per_s": 3.1, "median_lifetime_ps": 8.3, "percent_of_heat_capacity_that_carries_half_the_heat": 1.9}, "frequency_below_which_heat_is_carried_cm-1": {"50%": 74, "90%": 230}, "percent_of_heat_by_frequency_cm-1": {"0 to 50": 25, "50 to 100": 49, "100 to 150": 12, "150 to 200": 2, "200 to 250": 2, "250 to 300": 1, "300 to 350": 4, "over 350": 4}, "percent_of_heat_by_branch": {"1": 38, "2": 30, "3": 16, "4": 1, "5": 2, "6": 2, "7 to 24": 12}, "modes_that_carry_the_most_heat": [{"branch": 1, "at": "q = (1/11, 0, 0)", "equivalent_wavevectors": 6, "frequency_cm-1": 22, "speed_km_per_s": 4.2, "lifetime_ps": 40, "percent_of_heat": 3.6}, {"branch": 2, "at": "q = (1/11, 0, 0)", "equivalent_wavevectors": 6, "frequency_cm-1": 25, "speed_km_per_s": 4.6, "lifetime_ps": 29, "percent_of_heat": 3.0}, {"branch": 2, "at": "q = (0, 1/11, 1/3)", "equivalent_wavevectors": 6, "frequency_cm-1": 34, "speed_km_per_s": 3.9, "lifetime_ps": 28, "percent_of_heat": 2.2}, {"branch": 3, "at": "q = (1/11, 0, 0)", "equivalent_wavevectors": 6, "frequency_cm-1": 34, "speed_km_per_s": 5.6, "lifetime_ps": 13, "percent_of_heat": 2.0}, {"branch": 3, "at": "q = (0, 0, 1/3)", "equivalent_wavevectors": 2, "frequency_cm-1": 46, "speed_km_per_s": 5.3, "lifetime_ps": 29, "percent_of_heat": 1.9}, {"branch": 1, "at": "q = (1/11, 0, 1/3)", "equivalent_wavevectors": 6, "frequency_cm-1": 28, "speed_km_per_s": 2.5, "lifetime_ps": 42, "percent_of_heat": 1.4}, {"branch": 3, "at": "q = (1/11, 0, 1/3)", "equivalent_wavevectors": 6, "frequency_cm-1": 57, "speed_km_per_s": 5.0, "lifetime_ps": 11, "percent_of_heat": 1.4}, {"branch": 1, "at": "q = (0, 1/11, 1/3)", "equivalent_wavevectors": 6, "frequency_cm-1": 30, "speed_km_per_s": 2.9, "lifetime_ps": 30, "percent_of_heat": 1.4}], "heat_capacity_weighted_anharmonic_linewidth_percent_of_frequency": 2.1, "cubic_forces_at_classical_thermal_displacements_percent_of_harmonic": 16, "four_phonon_percent_of_heat_carrying_phonons_scattering": 12, "tunnelling_percent_of_conductivity": 4}, "structure": {"cell": {"a": 5.01, "c": 13.119}, "sites": [["Mg", "3a", 0, 0, 0], ["Ge", "3b", 0, 0, 0.5], ["F", "18f", 0.0183, 0.4027, 0.2458]], "relaxed_in": "r²SCAN", "starting_structure": "a calculated one, made by putting other elements into a structure from the Materials Project or the Crystallography Open Database and relaxing it with the learned potential PET-OMat"}, "ground_state": {"method": "r²SCAN", "program": "dft", "energy_above_hull_meV_per_atom": 0, "magnetic_order": "none"}, "notes_on_the_results": {"notes": ["The conductivity would be 14% higher without four-phonon scattering, and 1% lower in the relaxation-time approximation.", "Our own correction for the longest sound waves, which phono3py's mesh samples poorly, gives 9% of the conductivity.", "Tunnelling isn't calculated again for the mean values without four-phonon scattering, with one isotope of each element and in grains, but is held at 0.33 W/(m K).", "By the fitted force constants, the lowest optical mode at Γ is 118 cm⁻¹, with 100% of its kinetic energy on F; and the lowest mode of the waves that double the cell, at q = (0, 1/2, 1), is 82 cm⁻¹, with 49% of its kinetic energy on F, 40% on Ge and 12% on Mg.", "A separate calculation of its harmonic spectrum, by frozen waves, found no imaginary mode at its own wavevectors."]}, "run_times": {"this_property": ["Drawing of randomly displaced supercells: 2 s on 4 vCPUs (AMD EPYC).", "r²SCAN single point, 174 runs: from 6 s (24 atoms, 12 k-points) to 23 s (40 atoms, 12 k-points) on 4 vCPUs (AMD EPYC), summing to 41 min.", "r²SCAN DFPT permittivity and Born charges with their ground state (8 atoms, 98 k-points, further k-points of its own for the field's response): 11 s on 4 vCPUs (AMD EPYC).", "phono3py and FourPhonon, phonon Boltzmann transport with three-phonon scattering and randomly sampled four-phonon processes, after a fit of force constants to given forces (8 atoms, 1,089 three-phonon q-points): 3.9 min on 16 vCPUs (AMD EPYC).", "Together these used 3.8 vCPU-hours."]}}